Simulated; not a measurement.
{"formula": "SnV4S8", "space_group": "F-43m", "property": "Bader charges", "method": {"name": "r²SCAN, with Bader's analysis of the density", "program": "our DFT code", "known_error": "In our tests on over 100 crystals, our DFT code's and VASP's mean charges of an element differed by 0.01 e in the median, and by about 0.3 e at most, in perchlorates, where our DFT code's match a calculation with all the electrons."}, "notes": ["A Bader charge is not an oxidation state: in a salt it's usually smaller, and in an alloy it also counts how the atoms share the space.", "Our own script averages the atoms' charges, and gives any maximum of the density on a bond between two like atoms of a non-metal or metalloid to those atoms.", "The values leave out spin–orbit coupling.", "The remaining notes are on the crystal's structure and ground state.", "r²SCAN can choose the wrong magnetic order, or give one to a crystal that really has none."], "caution": "The crystal's structure or ground state is in some doubt; see the notes after the results.", "structure": {"cell": {"a": 9.986}, "sites": [["Sn", "4a", 0, 0, 0], ["V", "16e", 0.3924, 0.3924, 0.3924], ["S", "16e", 0.1396, 0.1396, 0.1396], ["S", "16e", 0.6236, 0.6236, 0.6236]], "relaxed_in": "r²SCAN", "starting_structure": "a calculated one, made by putting other elements into a structure from the Materials Project or the Crystallography Open Database and relaxing it with the learned potential PET-OMat"}, "values": {"mean_charges_e": {"Sn": 1.58, "V": 1.5, "S": -0.95}, "mean_basin_volumes_Å3": {"Sn": 18.5, "V": 9.6, "S": 24.0}}, "ground_state": {"method": "r²SCAN", "program": "our DFT code", "energy_above_hull_meV_per_atom": 12, "magnetic_order": "antiferromagnetic"}, "notes_on_the_results": {"notes": ["The remaining notes are on the crystal's structure and ground state.", "In its magnetic order, a distortion strains the crystal by up to 1.1% and shifts atoms by up to 0.04 Å, which is averaged out in the structure that is given.", "Calculated moments can open a gap as narrow as this crystal's in one that is really a metal, as r²SCAN's do in TaSe₂, though a real gap may also be wider."]}, "run_times": {"this_property": ["Our DFT code, r²SCAN single point with Bader charges (26 atoms, 108 k-points, spin-polarised): 80 s on 16 vCPUs (AMD EPYC)."]}}